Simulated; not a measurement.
{"formula": "YMg2Pt3", "space_group": "P4/mmm", "property": "optical response and colour of a metal", "method": {"name": "r²SCAN", "program": "dft", "known_error": "In our tests on 21 metals, its reflectance near 633 nm missed the measured one by 4 percentage points in the median, but by 19 to 28 in copper, TiN and AuAl₂, and in an earlier test by 38 in VN."}, "notes": ["The spectrum is that of independent particles, without local fields or spin–orbit coupling. The free electrons' damping isn't calculated, but taken as 0.1 eV. The transitions between bands are smeared by 0.1 eV, and their lifetimes, which would smooth peaks and dips, are left out.", "A reflectance is a flat surface's at normal incidence, and the colour is that of its mirror reflection in daylight. They and ε are means over polarisations. The film is free-standing and has that mean ε, and the sunlight is AM1.5G. The sphere is far smaller than the wavelength, and a value for a range is a mean over photon energy.", "The lowest plasmon is taken as the first energy at which ε₁ rises through zero with an ε₂ under 2, or under 5 if that zero is sharp. The strongest peak of energy loss can lie far higher. Over 8 eV ε₁ often grazes zero, so the plasmon can be many eV wide, and another zero could have counted. Its energy hasn't been tested against measurement."], "values": {"unscreened_plasma_energy_of_free_electrons_eV": 6.13, "least_unscreened_plasma_energy_over_polarisations_eV": 5.31, "polarisation_of_plasmon_and_onset": "across c", "lowest_plasmon_eV": 13.75, "interband_onset_eV": null, "reflectance_percent": {"450 nm": 57, "550 nm": 63, "633 nm": 67, "650 nm": 68}, "permittivity_at_633_nm": {"ε1": -11, "ε2": 14}, "interband_ε2": {"0.5 eV": 79, "0.75 eV": 35, "1 eV": 23, "1.25 eV": 22, "1.5 eV": 21, "2 eV": 13, "3 eV": 7.2, "5 eV": 6.5}, "plasmonic_quality_−ε1/ε2_at_633_nm": 0.75, "colour_CIELAB": {"L*": 84, "a*": 0, "b*": 7, "C*": 7}, "sunlight_absorbed_by_an_opaque_piece_percent": 31, "daylight_through_a_10_nm_film_percent": 31, "width_of_hyperbolic_range_eV": 0.0, "absorption_of_a_small_sphere_in_water_um2_per_um3": {"400 to 700 nm": 25, "700 to 1350 nm": 4.4}, "mean_interband_ε2_from_800_to_2500_nm": 31}, "structure": {"cell": {"a": 3.393, "c": 9.152}, "sites": [["Y", "1a", 0, 0, 0], ["Mg", "2g", 0, 0, 0.3457], ["Pt", "1d", 0.5, 0.5, 0.5], ["Pt", "2h", 0.5, 0.5, 0.1855]], "relaxed_in": "r²SCAN", "starting_structure": "a calculated one from the Alexandria database"}, "ground_state": {"method": "r²SCAN", "program": "dft", "energy_above_hull_meV_per_atom": 69, "magnetic_order": "none"}, "notes_on_the_results": {"notes": ["The free electrons' plasma energy is 6.13 eV (6.5 across c and 5.3 along c). The plasmon is given for light polarised across c, where the crystal conducts best. That polarisation's ε₁ first rises through zero at 3.64 eV, but with an ε₂ of 5.8 that is too damped to count as a plasmon. The lowest zero that is sharp, or has little loss, is the plasmon at 13.75 eV.", "Up to 8 eV, the mean ε₂ of the transitions between bands has a local peak of 7.5 at 5.8 eV. For light polarised across c, the ε₂ of the transitions between bands is already over 1 at 0.3 eV, the lowest energy that is looked at, so no onset is given. A clear window, in which it stays under 1 just above the plasmon, is looked for only where the plasmon lies under 5 eV.", "At 633 nm, depending on the polarisation, it reflects 66% across c and 70% along c, a contrast of 4 points.", "The absorption of a small sphere of it in water has no strong, clear peak between 0.5 and 5 eV, but rises to 55 μm² per μm³ by 5 eV. The sphere's plasmon needs ε₁ near −3.5 and a small ε₂.", "From 5.12 eV to 5.80 eV, ε₁ is negative for one polarisation and positive for another, and that is the widest of several such stretches. But to count as hyperbolic it has to be larger in size than ε₂ in both, and no such range is 0.05 eV wide. Within that stretch it comes nearest at 5.68 eV, where ε is −0.98 + 6.3i across c and 1.6 + 9.6i along c."]}, "run_times": {"this_property": ["r²SCAN single point with independent-particle optics (6 atoms, 588 k-points, 147-point k-mesh for the optics, 97 bands, k·p interpolation between the k-points): 49 s on 4 vCPUs (AMD EPYC)."]}}